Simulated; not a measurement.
{"formula": "Cu2MgSiSe2S2", "space_group": "Fmm2", "property": "infrared spectrum", "method": {"name": "r²SCAN, from the harmonic vibrations at Γ and the Born charges", "program": "dft", "known_error": "In our tests of r²SCAN on 200 measured infrared and Raman lines of 41 crystals, half of the frequencies were within 1.6% and nine in ten within 7%, soft ones worst, but no intensity was compared with a measurement."}, "notes": ["By symmetry, the optical modes are 3A2, seen in Raman spectra alone; and 6A1 + 6B1 + 6B2, seen in both Raman and infrared spectra.", "Only a few kinds of bond are examined in naming a mode's motion, so it may also stretch others.", "The lines are at their harmonic, transverse frequencies. Stability away from Γ wasn't calculated. Intensities are areas, averaged over directions and for a mole of the formula as it's written. A relative one has the largest as 100, and is null where symmetry forbids the line. Brackets give the direction of the field that is absorbed. Only the main shares of the kinetic energy are given.", "The remaining notes are on the crystal's structure and ground state.", "r²SCAN puts Cu's and Ag's filled d levels too high, so such a compound's gap is typically 0.6 to 1.1 eV too narrow, and can close."], "structure": {"cell": {"a": 7.811, "b": 7.832, "c": 10.548}, "sites": [["Cu", "8b", 0.25, 0.25, 0], ["Mg", "4a", 0, 0, 0.2234], ["Si", "4a", 0, 0, 0.7328], ["Se", "8c", 0, 0.2318, 0.864], ["S", "8d", 0.2214, 0, 0.6101]], "relaxed_in": "r²SCAN", "starting_structure": "a calculated one from the Open Quantum Materials Database"}, "values": {"infrared_active_lines": 18, "strongest_line_cm-1": 462, "its_intensity_km_per_mol": 631, "total_intensity_km_per_mol": 2280, "highest_polar_longitudinal_frequency_cm-1": 494, "lines": [{"frequency_cm-1": 67, "symmetry": "B2 (∥ b)", "relative_intensity": 0, "raman_active": true, "kinetic_energy": "Cu 45%, Se 39%"}, {"frequency_cm-1": 77, "symmetry": "A2", "relative_intensity": null, "raman_active": true, "kinetic_energy": "Cu 82%"}, {"frequency_cm-1": 84, "symmetry": "B1 (∥ a)", "relative_intensity": 0, "raman_active": true, "kinetic_energy": "S 36%, Cu 27%, Mg 24%"}, {"frequency_cm-1": 106, "symmetry": "B2 (∥ b)", "relative_intensity": 0, "raman_active": true, "kinetic_energy": "Cu 68%, Se 24%"}, {"frequency_cm-1": 112, "symmetry": "B1 (∥ a)", "relative_intensity": 0, "raman_active": true, "kinetic_energy": "Cu 84%"}, {"frequency_cm-1": 130, "symmetry": "A1 (∥ c)", "relative_intensity": 0, "raman_active": true, "kinetic_energy": "Se 44%, Mg 32%"}, {"frequency_cm-1": 155, "symmetry": "A1 (∥ c)", "relative_intensity": 7, "raman_active": true, "kinetic_energy": "Cu 55%, Se 32%"}, {"frequency_cm-1": 173, "symmetry": "B2 (∥ b)", "relative_intensity": 1, "raman_active": true, "kinetic_energy": "Se 56%, Cu 37%"}, {"frequency_cm-1": 182, "symmetry": "B1 (∥ a)", "relative_intensity": 9, "raman_active": true, "kinetic_energy": "Se 50%, Cu 43%"}, {"frequency_cm-1": 187, "symmetry": "A2", "relative_intensity": null, "raman_active": true, "kinetic_energy": "Se 84%"}, {"frequency_cm-1": 228, "symmetry": "A1 (∥ c)", "relative_intensity": 1, "raman_active": true, "kinetic_energy": "Se 41%, S 35%, Mg 24%"}, {"frequency_cm-1": 240, "symmetry": "B1 (∥ a)", "relative_intensity": 0, "raman_active": true, "kinetic_energy": "S 53%, Si 21%"}, {"frequency_cm-1": 269, "symmetry": "B2 (∥ b)", "relative_intensity": 50, "raman_active": true, "kinetic_energy": "Mg 41%, S 38%"}, {"frequency_cm-1": 279, "symmetry": "B2 (∥ b)", "relative_intensity": 6, "raman_active": true, "kinetic_energy": "Mg 39%, S 38%"}, {"frequency_cm-1": 282, "symmetry": "A1 (∥ c)", "relative_intensity": 3, "raman_active": true, "kinetic_energy": "S 44%, Se 36%"}, {"frequency_cm-1": 300, "symmetry": "A2", "relative_intensity": null, "raman_active": true, "kinetic_energy": "S 93%"}, {"frequency_cm-1": 318, "symmetry": "B1 (∥ a)", "relative_intensity": 51, "raman_active": true, "kinetic_energy": "Mg 59%, S 40%"}, {"frequency_cm-1": 339, "symmetry": "A1 (∥ c)", "relative_intensity": 17, "raman_active": true, "kinetic_energy": "S 63%, Mg 25%"}, {"frequency_cm-1": 405, "symmetry": "B2 (∥ b)", "relative_intensity": 43, "raman_active": true, "kinetic_energy": "Si 84%, Se 15%", "motion": "stretches Si–Se"}, {"frequency_cm-1": 462, "symmetry": "A1 (∥ c)", "relative_intensity": 100, "raman_active": true, "kinetic_energy": "Si 65%, S 31%", "motion": "stretches Si–S"}, {"frequency_cm-1": 467, "symmetry": "B1 (∥ a)", "relative_intensity": 71, "raman_active": true, "kinetic_energy": "Si 58%, S 41%", "motion": "stretches Si–S"}]}, "ground_state": {"method": "r²SCAN", "program": "dft", "energy_above_hull_meV_per_atom": 25, "magnetic_order": "none"}, "notes_on_the_results": {"notes": ["The Born charges, as means over directions and each element's atoms, are 0.72 for Cu, 2.18 for Mg, 2.85 for Si, −1.51 for Se and −1.72 for S. A line's dipole needn't follow from the mean Born charges, since their principal values run from −2.13 to −1.02 for Se and from −2.51 to −1.12 for S."]}, "run_times": {"this_property": ["r²SCAN DFPT Γ-point phonons, permittivity and Born charges with their ground state (8 atoms, 96 k-points, further k-points of its own for the field's response): 42 s on 16 vCPUs (AMD EPYC)."]}}